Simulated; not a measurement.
{"material": "amorphous SiO₂/largely crystalline HfO₂ with an oxide layer of 75% Ra and 25% Dy", "family": "dipole layers between amorphous silica and largely crystalline hafnia", "design": {"dopant": "Ra", "codopant": "Dy", "share": 25}, "added_cations_1e14_per_cm2": {"Dy": 1.81, "Ra": 5.44}, "method": "Learned potentials made this structure. NEP89 quenched the two films, and PET-MAD relaxed them, and then, with every mass set to 25 u, melted the middle of the stack at 5000 K, held it at 3200 K for 4.5 ps, cooled it to 1400 K in 9 ps and then to 100 K, and relaxed it. r²SCAN in our DFT code at 500 eV (PAW, Γ point, dipole correction) then relaxed it for up to 12 steps, towards 0.12 eV/Å. Atoms tagged 0 stayed where the potentials put them, and those tagged 2 moved as one body. The undoped stacks' and crystalline oxides' values were calculated beforehand in our DFT code, with the same PAW files. A threshold shift is the vacuum step of a blank, which is the same stack with a layer of HfO₂, less this stack's. The learned potential is poor for open 4f shells, so it melted Y in place of Dy, and only the DFT relaxation tells the two apart. There Dy is trivalent, with its 4f electrons held in the core, so their levels are left out of the gap.", "check_against_measurements": "This method missed its check: for six elements, differences between mean shifts were 0.32 V off, where 0.25 was allowed and predicting no change gives 0.44. That supports a large change's direction, and not its size. The other quantities are unchecked. Measured with Dy alone, in other stacks: about −0.25 V from a 1 nm cap, of which an unknown share reached the interface (Van Elshocht et al., Journal of Vacuum Science and Technology B 27, 209, 2009). No measured shift was compared for Ra.", "limits": "There is no silicon channel, gate metal or fixed charge, and the layer was put at the interface by hand. The potentials have no explicit long-range electrostatics. PET-MAD's energies favour large dipoles more than r²SCAN's do, so it probably exaggerates differences between layers. The slab's free faces can set its gap. The melt's height is fixed by an assumed volume for each oxide, which the added thickness mostly repeats.", "note": "This is one small glass. Its step scatters from glass to glass by 0.6 to 1.2 V, depending on the layer, so only the mean of many is a prediction. A state's shares are as our DFT code divides it among the atoms, and another division would give other shares.", "caution": "Some of these results are doubtful; see the notes after them.", "zero_of_the_shifts": "The blank only adds HfO₂ to HfO₂, which should shift nothing, yet its vacuum step lies 0.26 ± 0.05 V from that of the stack with no layer, for an unknown cause. So the zero of these shifts is unsure by about that much, and those from the blank were mostly more negative than the measured ones.", "threshold_shift_of_all_cells_V": {"mean": -1.025, "standard_error": 0.08, "cells": 124, "mean_from_the_stack_with_no_layer": -0.768}, "left_out_of_the_mean_because": "the gap was under 0.2 eV", "r2SCAN": {"vacuum_step_hafnia_less_silica_eV": -1.351, "slab_gap_eV": 0.085, "highest_filled_state_shares": {"O": 0.78, "Si": 0.2, "Hf": 0.0, "Ra": 0.01, "Dy": 0.0}, "lowest_empty_state_shares": {"O": 0.95, "Si": 0.01, "Hf": 0.02, "Ra": 0.02, "Dy": 0.0}, "threshold_shift_V": -0.309, "largest_force_left_eV_per_angstrom": 1.031, "dopants": {"Dy": {"effective_coordination_number": 4.96, "oxygen_bond_angstrom": 2.224, "share_of_its_oxygens_on_Si": 0.78, "share_of_its_oxygens_on_Hf": 0.33}, "Ra": {"effective_coordination_number": 6.13, "oxygen_bond_angstrom": 2.803, "share_of_its_oxygens_on_Si": 0.42, "share_of_its_oxygens_on_Hf": 0.7}}, "Si_O_Si_bridges": 40, "oxygens_on_one_Si": 14, "O_O_bonds": 0}, "structure_from_the_learned_potentials": {"cell_angstrom": [10.5, 10.5, 30.0], "elements": "O O O O O O Si O O O O Si O Si O O O O O O Si Si O O O Si O O Si Si O O Si O O O Si Si O O O Si O Si O Si O O O O O Si Si Si O O Si Si O Si O Si O Si O O O Si O O O Si O Hf Hf O O Hf O Hf Hf O O Hf O O Hf O O O O O Hf Hf Hf O O O O O O Hf O Hf O O O Hf O Hf O Hf Hf Hf O O Hf O O O O O O Hf O O O O O O O O Hf O O O Hf Hf O O Hf Hf O O O O O O O Ra Dy Ra Ra O Ra Ra O O O Ra Dy", "tags": "01110010100100101010101110010100001011001011010001100111001001001101110112221122112222222111111122212222122211122111112121111222112112212122211111111111111111111", "positions_angstrom": [[5.513, 0.102, 5.606], [9.468, 0.712, 9.844], [2.347, 4.675, 16.116], [7.664, 7.788, 13.559], [1.048, 9.253, 6.37], [4.401, 6.578, 8.495], [4.398, 3.445, 9.745], [0.268, 1.223, 5.565], [1.764, 9.7, 16.365], [9.171, 1.807, 7.552], [7.974, 6.078, 5.437], [8.492, 0.465, 15.49], [6.774, 4.021, 6.416], [9.333, 6.546, 8.179], [8.37, 9.524, 11.535], [2.059, 8.61, 8.684], [10.211, 8.469, 13.287], [5.366, 3.629, 8.497], [9.453, 6.611, 11.579], [2.837, 3.448, 9.057], [5.154, 7.659, 9.43], [8.251, 4.642, 6.216], [5.2, 4.473, 10.8], [6.688, 5.812, 15.213], [6.744, 5.471, 12.611], [6.03, 10.327, 8.621], [4.247, 4.987, 6.453], [6.676, 0.253, 10.024], [10.263, 1.562, 8.704], [2.548, 8.885, 10.245], [8.074, 7.434, 7.624], [4.642, 2.486, 6.198], [9.298, 1.867, 5.931], [9.106, 3.44, 5.494], [7.926, 1.696, 11.8], [2.879, 0.58, 6.106], [8.688, 8.939, 13.0], [2.637, 5.825, 14.945], [4.71, 0.629, 8.08], [7.489, 8.835, 5.51], [4.354, 2.068, 10.612], [4.408, 0.924, 6.49], [1.752, 8.009, 11.285], [3.065, 1.353, 11.372], [7.22, 0.104, 7.567], [6.571, 5.423, 10.984], [5.75, 8.758, 8.383], [9.016, 5.047, 7.605], [2.831, 7.26, 6.549], [1.844, 2.535, 11.252], [2.57, 0.006, 10.618], [1.318, 0.357, 6.486], [1.547, 7.996, 7.276], [1.438, 3.568, 10.029], [4.013, 6.498, 15.474], [0.642, 4.912, 10.625], [7.268, 7.373, 6.191], [4.265, 6.544, 6.873], [8.624, 10.236, 14.018], [5.257, 3.793, 6.884], [1.049, 0.831, 8.023], [7.609, 6.166, 13.886], [5.643, 7.14, 6.23], [7.098, 10.354, 5.955], [7.984, 4.828, 10.387], [4.131, 8.458, 10.368], [0.276, 7.023, 7.559], [8.135, 0.486, 10.81], [6.254, 6.87, 10.323], [0.228, 3.004, 9.167], [8.124, 0.929, 5.293], [9.455, 5.676, 10.324], [2.072, 5.132, 21.016], [0.352, 2.006, 24.276], [0.353, 7.261, 24.274], [5.605, 3.16, 24.698], [4.851, 8.101, 17.509], [5.867, 3.222, 19.227], [9.107, 8.411, 24.699], [9.104, 9.846, 23.17], [0.457, 9.875, 20.292], [6.992, 9.579, 19.031], [2.098, 8.409, 24.7], [7.352, 7.263, 24.279], [7.352, 0.757, 22.69], [3.852, 0.757, 22.687], [2.103, 4.595, 23.177], [5.603, 8.41, 24.707], [9.103, 5.969, 24.648], [8.216, 9.678, 16.449], [5.494, 1.767, 20.585], [0.936, 2.828, 17.626], [5.082, 8.667, 19.496], [5.518, 6.339, 16.87], [7.169, 0.495, 20.491], [9.072, 10.215, 21.021], [7.356, 3.483, 22.883], [3.853, 6.008, 22.692], [0.356, 6.0, 22.695], [9.134, 4.876, 21.112], [0.354, 3.474, 22.885], [3.852, 7.259, 24.279], [5.6, 0.719, 24.644], [2.102, 9.844, 23.169], [0.82, 8.002, 19.985], [0.353, 8.724, 22.876], [2.106, 5.967, 24.649], [5.604, 4.6, 23.173], [2.436, 5.085, 13.513], [3.575, 0.985, 20.431], [3.393, 2.875, 19.557], [5.602, 9.848, 23.175], [9.107, 4.598, 23.176], [7.415, 5.881, 20.437], [7.629, 2.053, 19.328], [5.048, 2.815, 17.44], [1.048, 0.791, 17.348], [5.493, 9.866, 21.111], [2.101, 3.156, 24.705], [1.458, 6.989, 14.904], [3.853, 3.482, 22.888], [5.815, 7.038, 20.431], [0.379, 5.27, 18.873], [3.939, 5.766, 20.482], [10.063, 0.913, 15.83], [9.102, 0.716, 24.643], [3.854, 8.731, 22.89], [0.352, 0.75, 22.691], [5.605, 4.557, 20.961], [4.32, 5.268, 18.374], [7.352, 6.009, 22.695], [7.254, 7.052, 17.559], [8.54, 8.464, 18.102], [9.103, 3.158, 24.702], [5.601, 5.968, 24.647], [2.816, 1.688, 16.444], [7.353, 2.013, 24.272], [0.198, 6.22, 20.516], [7.352, 8.731, 22.888], [2.102, 0.714, 24.641], [3.852, 2.009, 24.273], [3.006, 3.356, 17.598], [2.277, 10.011, 21.171], [4.08, 10.378, 18.885], [10.148, 10.004, 18.405], [3.409, 1.296, 12.928], [8.814, 7.207, 19.863], [7.244, 4.688, 18.847], [9.942, 7.516, 16.984], [5.04, 0.224, 16.463], [0.069, 8.802, 15.396], [1.557, 2.616, 14.17], [9.206, 4.951, 16.742], [3.433, 7.562, 19.92], [10.25, 2.845, 19.934], [2.12, 7.426, 17.702], [1.544, 0.878, 19.348], [7.357, 1.579, 15.456], [9.043, 5.479, 14.143], [6.296, 2.688, 13.259], [0.827, 6.657, 12.613]]}, "structure_after_r2SCAN": {"cell_angstrom": [10.5, 10.5, 30.0], "elements": "O O O O O O Si O O O O Si O Si O O O O O O Si Si O O O Si O O Si Si O O Si O O O Si Si O O O Si O Si O Si O O O O O Si Si Si O O Si Si O Si O Si O Si O O O Si O O O Si O Hf Hf O O Hf O Hf Hf O O Hf O O Hf O O O O O Hf Hf Hf O O O O O O Hf O Hf O O O Hf O Hf O Hf Hf Hf O O Hf O O O O O O Hf O O O O O O O O Hf O O O Hf Hf O O Hf Hf O O O O O O O Ra Dy Ra Ra O Ra Ra O O O Ra Dy", "tags": "01110010100100101010101110010100001011001011010001100111001001001101110112221122112222222111111122212222122211122111112121111222112112212122211111111111111111111", "positions_angstrom": [[5.513, 0.102, 5.606], [9.468, 0.74, 9.858], [1.618, 4.801, 16.141], [7.547, 7.866, 13.569], [1.048, 9.253, 6.37], [4.401, 6.578, 8.495], [4.394, 3.453, 9.743], [0.268, 1.223, 5.565], [1.099, 9.839, 16.274], [9.171, 1.807, 7.552], [7.974, 6.078, 5.437], [8.175, 0.584, 15.357], [6.774, 4.021, 6.416], [9.333, 6.546, 8.179], [8.248, 9.55, 11.47], [2.059, 8.61, 8.684], [10.104, 8.503, 13.172], [5.366, 3.629, 8.497], [9.379, 6.584, 11.585], [2.837, 3.448, 9.057], [5.145, 7.667, 9.43], [8.251, 4.642, 6.216], [5.211, 4.471, 10.804], [6.576, 5.835, 15.244], [6.726, 5.511, 12.629], [6.03, 10.327, 8.621], [4.247, 4.987, 6.453], [6.65, 0.341, 10.004], [10.263, 1.562, 8.704], [2.547, 8.914, 10.229], [8.074, 7.434, 7.624], [4.642, 2.486, 6.198], [9.298, 1.867, 5.931], [9.106, 3.44, 5.494], [7.943, 1.731, 11.827], [2.879, 0.58, 6.106], [8.583, 8.984, 12.921], [2.254, 5.786, 14.996], [4.71, 0.629, 8.08], [7.489, 8.835, 5.51], [4.316, 2.092, 10.639], [4.408, 0.924, 6.49], [1.738, 8.028, 11.252], [3.011, 1.371, 11.382], [7.22, 0.104, 7.567], [6.565, 5.446, 10.999], [5.75, 8.758, 8.383], [9.016, 5.047, 7.605], [2.831, 7.26, 6.549], [1.79, 2.543, 11.217], [2.55, 0.026, 10.609], [1.318, 0.357, 6.486], [1.547, 7.996, 7.276], [1.423, 3.577, 9.992], [3.719, 6.135, 15.612], [0.572, 4.913, 10.575], [7.268, 7.373, 6.191], [4.265, 6.544, 6.873], [8.646, 10.272, 13.971], [5.257, 3.793, 6.884], [1.049, 0.831, 8.023], [7.514, 6.24, 13.924], [5.643, 7.14, 6.23], [7.098, 10.354, 5.955], [7.961, 4.825, 10.376], [4.126, 8.478, 10.363], [0.276, 7.023, 7.559], [8.106, 0.552, 10.796], [6.244, 6.884, 10.333], [0.228, 3.018, 9.12], [8.124, 0.929, 5.293], [9.438, 5.644, 10.325], [1.596, 5.403, 21.005], [-0.114, 2.333, 24.245], [-0.113, 7.588, 24.243], [5.139, 3.486, 24.666], [4.7, 7.966, 17.535], [5.169, 3.498, 19.164], [8.641, 8.738, 24.668], [8.638, 10.173, 23.139], [0.015, 10.079, 20.283], [6.613, 9.887, 18.964], [1.632, 8.736, 24.669], [6.886, 7.589, 24.248], [6.886, 1.084, 22.658], [3.386, 1.084, 22.656], [1.637, 4.922, 23.146], [5.137, 8.737, 24.676], [8.637, 6.295, 24.617], [8.138, 9.77, 16.314], [4.999, 1.996, 20.483], [0.417, 2.995, 17.768], [4.763, 8.909, 19.483], [5.316, 6.088, 16.881], [6.725, 0.859, 20.433], [8.629, 10.553, 20.972], [6.89, 3.81, 22.852], [3.387, 6.335, 22.661], [-0.11, 6.326, 22.664], [8.631, 5.118, 21.039], [-0.112, 3.801, 22.854], [3.386, 7.586, 24.248], [5.134, 1.046, 24.613], [1.636, 10.171, 23.138], [0.297, 8.21, 19.912], [-0.113, 9.05, 22.845], [1.64, 6.293, 24.618], [5.138, 4.926, 23.142], [2.121, 5.091, 13.544], [3.14, 1.078, 20.31], [2.948, 2.946, 19.476], [5.136, 10.174, 23.144], [8.641, 4.924, 23.145], [6.892, 6.049, 20.373], [7.1, 2.477, 19.328], [4.528, 3.184, 17.283], [0.489, 0.992, 17.26], [5.049, 10.148, 21.044], [1.635, 3.483, 24.674], [1.288, 7.116, 14.89], [3.387, 3.809, 22.857], [5.411, 7.321, 20.529], [0.043, 5.504, 18.85], [3.451, 6.08, 20.491], [9.506, 1.504, 15.82], [8.636, 1.043, 24.612], [3.388, 9.057, 22.859], [-0.114, 1.077, 22.66], [5.141, 4.81, 20.902], [3.666, 5.346, 18.536], [6.886, 6.336, 22.664], [6.629, 7.651, 17.199], [8.192, 8.772, 18.124], [8.637, 3.485, 24.671], [5.135, 6.295, 24.616], [2.225, 1.877, 16.418], [6.887, 2.34, 24.241], [-0.285, 6.422, 20.461], [6.886, 9.058, 22.857], [1.636, 1.041, 24.61], [3.386, 2.336, 24.242], [2.401, 3.535, 17.572], [1.823, 10.224, 21.145], [3.686, 10.487, 18.749], [9.621, 10.207, 18.407], [3.308, 1.327, 12.945], [8.25, 7.368, 19.72], [6.404, 5.191, 18.507], [9.355, 7.464, 17.055], [4.457, 0.465, 16.214], [-0.405, 8.663, 15.351], [1.055, 2.604, 13.936], [9.091, 4.726, 16.761], [3.051, 7.865, 19.839], [9.916, 2.981, 20.159], [1.76, 7.536, 17.655], [1.125, 0.953, 19.238], [6.796, 1.393, 15.201], [8.99, 5.683, 14.217], [5.943, 2.672, 13.015], [0.77, 6.744, 12.591]]}, "notes_on_the_results": {"known_limit": "Where our DFT code holds a lanthanide's 4f shell in the core, it uses pslibrary's PAW files with an added f projector. That projector was set by agreement with VASP, so a repeat in VASP isn't wholly independent. "}, "run_times": ["melt and quench of 2 cells with the learned potential PET-MAD, 64 runs (161 atoms): 2,037 to 5,938 s each on 4 vCPUs (AMD EPYC, Intel Xeon).", "r²SCAN relaxation in our DFT code, 127 runs (161 atoms): 320 to 2,757 s each on 16 vCPUs (AMD EPYC, Intel Xeon).", "HSE06 single point in our DFT code, 4 runs (161 atoms): 553 to 1,303 s each on 16 vCPUs (AMD EPYC, Intel Xeon)."]}